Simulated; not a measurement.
{"formula": "NbV2Sb", "space_group": "P4_2/mmc", "property": "a calculation that gave no result", "of": {"calculation": "magnetocrystalline anisotropy", "settings": {"functional": "r2SCAN", "self-consistent": false}}, "method": {"name": "magnetocrystalline anisotropy, for the crystal as relaxed in r²SCAN", "program": "dft"}, "caution": "The crystal's structure or ground state is in some doubt; see the notes after the results.", "structure": {"cell": {"a": 5.032, "c": 5.135}, "sites": [["Nb", "2e", 0, 0, 0.25], ["V", "4k", 0.2461, 0.5, 0.5], ["Sb", "2c", 0, 0.5, 0]], "relaxed_in": "r²SCAN", "starting_structure": "a calculated one from the Open Quantum Materials Database"}, "ground_state": {"method": "r²SCAN", "program": "dft", "energy_above_hull_meV_per_atom": 72, "magnetic_order": "antiferromagnetic", "kind_of_order_is_decided_in_this_method": false}, "notes_on_the_results": {"notes": ["The anisotropy is not settled, since the spins' response to spin–orbit coupling comes out unstable. An unstable response may be the method's fault, or the calculated collinear order may be no minimum.", "The remaining notes are on the crystal's structure and ground state.", "The magnetic order is undecided, since the lowest states are too close to rank with confidence. DFT often gives a metal weak moments that the real one lacks, so this one's may not be real."]}, "run_times": {"this_calculation": ["r²SCAN single point with force-theorem magnetic anisotropy, stopped by an error, 3 runs (8 atoms, 384 k-points, spin-polarised): 65 s to 2.5 min each on 16 vCPUs (Intel Xeon), summing to 5.3 min."]}}